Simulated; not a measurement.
{"formula": "La7Co2Bi3", "space_group": "Cmmm", "property": "magnetic ground state among collinear orders", "method": {"name": "r²SCAN+rVV10", "program": "dft", "known_error": "On metals with no moment on V to Ni or in an f shell in our tests, it told rightly whether a magnet has a net moment or is an antiferromagnet in 4 of 7, gave moments to 7 of 18 that have no magnetic order, and made weak magnets' moments several times too large. Its competing phases and elements may have used any of our builds. Put on one zero, their energies agreed within 0.13 meV per atom in nine of ten, but about one magnetic run in fifty ended in another state."}, "notes": ["The moments are spins alone, and a site's is that within a sphere whose radius is about 0.4 of its atom's shortest bond.", "A label such as La2 counts that element's sites, in the structure's order.", "The values with spin–orbit coupling rest on a further run, with no atom moved and the spins started along c. All the others leave it out.", "r²SCAN puts the magnetic metals Cr, Fe and Co too low in energy beside many of their compounds, so one that has been made can seem unstable, most of all where that element is among its competing phases."], "caution": "Some of these results are doubtful; see the notes after them.", "structure": {"cell": {"a": 5.234, "b": 27.595, "c": 4.977}, "sites": [["La", "2a", 0, 0, 0], ["La", "4i", 0, 0.2057, 0], ["La", "4i", 0, 0.3994, 0], ["La", "4j", 0, 0.0995, 0.5], ["Co", "4i", 0, 0.1005, 0], ["Bi", "2c", 0.5, 0, 0.5], ["Bi", "4j", 0, 0.3105, 0.5]], "relaxed_in": "r²SCAN+rVV10", "starting_structure": "a calculated one from the Alexandria database"}, "values": {"magnetic_order": "ferromagnetic", "kind_of_order_is_decided_in_this_method": false, "net_moment_μB_per_formula_unit": 0.83, "magnetisation_T": 0.027, "site_moments_μB": {"La2": 0.13}, "spin_polarisation_at_fermi_level_percent": -1, "with_spin_orbit": {"net_spin_moment_μB_per_formula_unit": 0.84}, "without_it_on_the_same_k_points": {"net_spin_moment_μB_per_formula_unit": 0.81}, "list_of_orders": [{"order": "parallel spins", "energy_meV_per_magnetic_atom": 0}, {"order": "no moments", "energy_meV_per_magnetic_atom": 15.5}]}, "ground_state": {"method": "r²SCAN+rVV10", "program": "dft", "energy_above_hull_meV_per_atom": 77}, "notes_on_the_results": {"notes": ["By their coarse meshes of k-points, the list's energies can be several meV off.", "The polarisation is averaged over about 0.1 eV, and is negative since it favours the minority spin.", "The magnetic order is undecided, since a rougher run with opposed spins, which are slight within the atomic spheres, ended near or below parallel spins and wasn't followed up. The values are for the lowest of the other states. DFT often gives a metal weak moments that the real one lacks, so this one's may not be real.", "No state is clearly lower than this one, of those found from seven collinear starts. The list's distances and energies, per magnetic atom, are from rougher runs with fewer k-points, on the structure relaxed from parallel spins. With the two compared states relaxed and with the full k-points, the best other state lies 13.7 meV per magnetic atom higher. One rougher run, whose opposed spins are slight within the atomic spheres, ended 1.9 meV per magnetic atom below parallel spins, and isn't counted among the other states. So parallel spins may lead by less or not at all. The atoms that count as magnetic here are 2/7 of the La."]}}